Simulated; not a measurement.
{"formula": "C28H16Cu2FeN12", "space_group": "P-1", "property": "point defect", "of": {"defect": "C vacancy", "site": ["C", "2i", 0.0617, 0.7098, 0.6646]}, "method": {"name": "r²SCAN+rVV10 supercell at one k-point, searched from several starting structures in PBEsol, corrected for its size, and set against HSE06's band edges", "program": "VASP 6.6.1, with our DFT code for the band edges and the permittivity, and pydefect 0.10.1 for the correction"}, "notes": ["Only the nearest neighbours are listed, so longer bonds may be left out.", "The remaining notes are on the crystal's structure and ground state.", "The gap in r²SCAN+rVV10 is typically 20 to 30% too narrow, by our tests."], "caution": "Some of these results are doubtful; see the notes after them.", "structure": {"cell": {"a": 6.69, "b": 7.605, "c": 13.37, "alpha": 75.41, "beta": 84.65, "gamma": 80.38}, "sites": [["Fe", "1a", 0, 0, 0], ["Cu", "2i", 0.4348, 0.398, 0.082], ["C", "2i", 0.0087, 0.8386, 0.2177], ["C", "2i", 0.0361, 0.6034, 0.7638], ["C", "2i", 0.0604, 0.2433, 0.6825], ["C", "2i", 0.0617, 0.7098, 0.6646], ["C", "2i", 0.0892, 0.6588, 0.3881], ["C", "2i", 0.1902, 0.5702, 0.8314], ["C", "2i", 0.2449, 0.7796, 0.6368], ["C", "2i", 0.2688, 0.242, 0.6592], ["C", "2i", 0.2742, 0.8943, 0.5364], ["C", "2i", 0.275, 0.2205, 0.0748], ["C", "2i", 0.3149, 0.651, 0.0364], ["C", "2i", 0.3172, 0.0879, 0.8375], ["C", "2i", 0.3939, 0.7401, 0.7091], ["C", "2i", 0.3969, 0.1599, 0.7389], ["N", "2i", 0.1166, 0.0879, 0.8591], ["N", "2i", 0.1721, 0.1294, 0.0511], ["N", "2i", 0.1988, 0.7872, 0.0223], ["N", "2i", 0.2175, 0.5731, 0.4399], ["N", "2i", 0.2918, 0.9892, 0.4547], ["N", "2i", 0.3662, 0.6381, 0.8052], ["H", "2i", 0.0557, 0.259, 0.3902], ["H", "2i", 0.1034, 0.4526, 0.2094], ["H", "2i", 0.1686, 0.8395, 0.1974], ["H", "2i", 0.1736, 0.4882, 0.9099], ["H", "2i", 0.3256, 0.3065, 0.5825], ["H", "2i", 0.4137, 0.0283, 0.9017], ["H", "2i", 0.4405, 0.8478, 0.2754], ["H", "2i", 0.4641, 0.2055, 0.3108]], "relaxed_in": "r²SCAN+rVV10", "starting_structure": "a measured one from the Crystallography Open Database"}, "values": {"stable_charges": null, "transition_levels": null, "formation_energy_with_fermi_level_at_valence_band_top_eV": null, "formation_energy_with_fermi_level_in_mid_gap_eV": null}, "ground_state": {"method": "r²SCAN+rVV10", "program": "our DFT code", "energy_above_hull_meV_per_atom": 283, "magnetic_order": "none"}, "notes_on_the_results": {"notes": ["Charges from +2 to −2 were calculated, in a supercell of 118 atoms whose images lie 9.3 Å apart. There, at one mean-value k-point, away from Γ, VASP relaxed eleven defect structures with PBEsol, and then, with r²SCAN+rVV10, the best at each charge that the defect held. A relaxation stops, often at its first step in the second functional, once it is predicted to gain under 4 meV more in the first or 8 meV in the second, and that gain is counted. One that runs out of steps may have up to 50 meV left. The size correction (after Kumagai and Oba) uses a static permittivity of 3.6 to 4.7 by axis. Of two sites it is on the one that is lowest at a charge of 0, by 3.30 eV in PBEsol. Its other charges were started only there, and on another site its levels may differ. Of the 14 sites that C has, only three were calculated.", "The band edges are HSE06's, by our DFT code, 2.7 eV apart. Aligned by the mean electrostatic potential, HSE06's valence-band top lies 0.83 eV below r²SCAN+rVV10's, and its conduction-band bottom 0.39 eV above r²SCAN+rVV10's, whose gap is 1.50 eV with the supercell's settings. Unless it is said below, a deep level stays put while those edges move, so its depth changes by that edge's shift.", "The defect's levels aren't settled, since the perfect crystal itself may gain by the distortion that the defect sets off.", "What follows is what came out all the same, and none of it is settled. As the Fermi level rises through the gap, the defect's charge goes from 0 to −2. (0/−2) lies 2.13 eV above the valence-band top and 0.59 eV below the conduction-band bottom. It takes more than one electron at once (negative U), and there the charge −1 lies 0.80 eV higher.", "At a charge of 0, one H atom nearby moves 2.0 Å, into the empty site, and then has 1 C at 1.10 Å, while one other H atom moves 1.3 Å, and 3 atoms have between them formed 1 C–H bond of 1.10 Å and 1 C–C bond of 1.50 Å. At a charge of −2, one H atom nearby moves 2.1 Å, into the empty site, and then has 1 C at 1.08 Å, while one other H atom moves 1.5 Å away from the site, and 6 atoms have between them formed 1 H–N bond of 1.03 Å and 2 C–C bonds of 1.43 to 1.55 Å.", "Formation energy, not settled: 0.32 eV with the Fermi level in mid-gap (0.32 eV at the valence-band top and −0.87 eV at the conduction-band bottom), with a chemical potential, counted from the element at 0 K, of 0.00 eV for C, in equilibrium with elemental C and solid C₃H₆N₆. By these energies the crystal can't form from H₂ and N₂ at 1000 K and 1 bar (−0.71 eV for H and −1.03 eV for N), so, of the growths that its competing phases allow, the one that needs the least of those gases is taken, whether or not it is the best. Where the energy is below zero, the defect would form until it had moved the Fermi level. These energies put the crystal 283 meV per atom above its competing phases of other formulas, so it is taken as level with them, which narrows the chemical potentials' range or fixes them.", "It didn't settle on every site, so a lower one may have been missed.", "The remaining notes are on the crystal's structure and ground state.", "Its volume ends 6% smaller than in the measured structure from which it began. The calculation leaves out thermal and zero-point expansion."], "on_the_method": {"known_error": "This sort of defect wasn't checked systematically, but donors' levels deeper than 0.1 eV were 0.4 eV from measured ones on average, and anion vacancies' 0.6 eV; formation energies were 0.5 eV off for Schottky and Frenkel pairs, nearly all in halides, and a like calculation of neutral oxygen vacancies was 0.8 eV off."}}, "run_times": {"this_property": ["Our DFT code, r²SCAN single point, 2 runs (59 atoms): 10 s (18 k-points) and 24 s (80 k-points) on 16 vCPUs (AMD EPYC).", "Our DFT code, r²SCAN single point with band energies, 4 runs (59 atoms): from 16 s (18 k-points, bands at 15 k-points) to 33 s (18 k-points, bands at 88 k-points) on 16 vCPUs (AMD EPYC), summing to 95 s.", "Our DFT code, HSE06 single point with band energies (59 atoms, 18 k-points, bands at 6 k-points): 7.2 min on 32 vCPUs (AMD EPYC).", "Our DFT code, r²SCAN DFPT Γ-point phonons, permittivity and Born charges with their ground state (59 atoms, 40 k-points, further k-points of its own for the field's response): 7.5 min on 16 vCPUs (Intel Xeon).", "pydefect, finite-size charge corrections, 11 runs: 2 to 3 s each on 4 vCPUs, summing to 28 s.", "Its runs, timed or not, include those on the perfect crystal, and any on an element, but not those behind its hull of competing phases."]}}